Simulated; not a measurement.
{"formula": "ScS", "space_group": "Fm-3m", "property": "dilute substitutional solute", "of": {"solute": "C", "on_the_site_of": "S"}, "method": {"name": "r²SCAN supercell, relaxed in a fixed cell and corrected for its strain", "program": "dft", "known_error": "In pure non-magnetic metals, plain r²SCAN missed 22 measured heats of solution by 0.13 eV on average and up to 0.5, 32 changes of volume by 0.6 Å³ and up to 3.8, with transition metals' the worst, and 18 bindings with a vacancy by 0.07 eV and up to 0.2, and all three heats at saturation were 0.3 to 0.7 eV too high; no compound was checked."}, "notes": ["One atom of C took the place of one of S in a supercell of 54 atoms that repeats every 11.0 Å, and the atoms were relaxed in the fixed cell.", "The remaining notes are on the crystal's structure and ground state.", "A real form can lie above another if it is made at high pressure or temperature. DFT can also misrank two forms, as r²SCAN puts rutile above anatase, and hcp Co above bcc."], "caution": "The crystal's structure or ground state is in some doubt; see the notes after the results.", "structure": {"cell": {"a": 5.209}, "sites": [["Sc", "4a", 0, 0, 0], ["S", "4b", 0.5, 0.5, 0.5]], "relaxed_in": "r²SCAN", "starting_structure": "a calculated one from the Materials Project"}, "values": {"replaces": "S", "heat_of_solution_from_its_element_eV": -2.24, "chemical_potential_of_the_replaced_atom_for_that_heat_from_its_element_eV": -4.1, "heat_of_solution_at_saturation_eV": 0.1, "change_of_volume_Å3_per_solute_atom": -6.2, "strongest_binding_with_a_neighbouring_vacancy_that_is_not_rare_at_that_chemical_potential_eV": -0.05, "that_vacancy_is_of": "S"}, "ground_state": {"method": "r²SCAN", "program": "dft", "energy_above_hull_meV_per_atom": 16, "magnetic_order": "none"}, "notes_on_the_results": {"notes": ["Its heat of solution on S is −2.24 eV, counted from graphite (space group P6_3/mmc), so dissolving it gives off heat. That is for the growth of the host that favours the solute most, with a chemical potential, counted from the element at 0 K, of −4.10 eV for S, in equilibrium with solid Sc₆S₅ from Alexandria. At saturation the heat on S is 0.10 eV, with chemical potentials, counted from the elements at 0 K, of −1.49 eV for C and −3.26 eV for S, in equilibrium with solid Sc₆CS₅ from Alexandria. That heat depends on how stable solid Sc₆CS₅ really is, for which only a predicted structure was used. The higher the heat at saturation, the less dissolves there. The other elements' sites weren't calculated, and may be cheaper.", "Relaxing moves the nearest atoms: 6 Sc by 0.30 Å inwards. The C stays on the site, and as nearest neighbours has 6 Sc at 2.31 Å. By the cell's stress and the host's bulk modulus, each atom of C would shrink the crystal by 6.2 Å³, or 35% of a mean atom's volume. This state has no moments, and no run started with one on the solute.", "Its binding energy with a vacancy of S at 3.68 Å is −0.05 eV, so they repel. There the C, which is on S, hardly moves towards the empty site or away. With other neighbours it is −0.79 eV for Sc at 2.60 Å. Each is counted from the solute and the vacancy in cells of their own, with every cell corrected for its strain. A lone vacancy takes 0.14 eV on S and 0.76 eV on Sc, in the growth for which the heat of solution is given. A kind that takes over 0.3 eV more than the cheapest is rare, and its binding doesn't count.", "No site between the atoms was calculated. Each cell was relaxed again after the C, or a lone vacancy's neighbour, had been pushed 0.3 Å off its place, so that no symmetry could hold it. That gained no more than 0.02 eV. A lower form may still have been missed. Zero-point motion and the entropy of vibrations are left out.", "The remaining notes are on the crystal's structure and ground state.", "The crystal lies 16 meV per atom above another structure of this formula, one built by analogy with a form of ScTe, in space group P6_3/mmc."]}, "run_times": {"this_property": ["Choice of a supercell: 4 s on 16 vCPUs (AMD EPYC).", "r²SCAN single point (2 atoms, 18×18×18 k-mesh): 4 s on 4 vCPUs (AMD EPYC).", "r²SCAN single point, 2 runs (2 atoms, 18×18×18 k-mesh): 7 s each on 4 vCPUs (AMD EPYC).", "r²SCAN single point, 10 runs: from 8 s (53 atoms, 16 k-points, spin-polarised) to 1.7 min (53 atoms, 6×6×6 k-mesh) on 16 vCPUs (AMD EPYC), summing to 5.9 min.", "r²SCAN relaxation in a fixed cell, 15 runs (16 k-points): from 11 s (53 atoms, 6 steps) to 43 s (53 atoms, 5 steps) on 16 vCPUs (AMD EPYC), summing to 6.0 min.", "Together these used 3.2 vCPU-hours.", "Its runs, timed or not, include those on the perfect crystal, but not any shared ones behind its elements' energies and its competing phases."]}}